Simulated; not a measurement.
{"formula": "K2Zn3(SeO3)4", "space_group": "C2/c", "property": "lattice thermal conductivity", "of": {"temperature_K": 300}, "method": {"name": "the phonons' Boltzmann equation with three-phonon, four-phonon and isotope scattering, and wave-like tunnelling between branches, on forces from r²SCAN", "program": "The DFT code, phono3py 4.13 and FourPhonon 1.3, with our own scripts for the force constants", "known_error": "In our test of r²SCAN near 300 K on 7 crystals with such strongly damped phonons, it was typically a factor of 1.4 from the measured value, and mostly too low."}, "notes": ["The crystal is taken as perfectly ordered, and any mixing of its elements on one kind of site, as in a solid solution, would usually lower the conductivity, and greatly if their masses differ widely.", "The conductivity is a mean over directions, for the perfect lattice as it is at 0 K, whether or not that survives to this temperature.", "The force constants were fitted to the forces in 70 randomly displaced supercells, with Born charges found by perturbation theory with r²SCAN.", "The strongest bonds set the cubic forces' share, which says little of a loosely held atom.", "The carriers' medians are weighted by the heat that each mode carries, and that of the free path needn't be the product of the other two. These medians follow whichever modes still carry the heat, so more scattering can raise them.", "Branches are counted from the lowest at each wavevector.", "The phonons' mesh has 90 wavevectors, and a listed mode's share of the heat is that of all its equivalent wavevectors together. The modes nearest Γ also stand for the longer waves that the mesh misses, so their shares, and those of the lowest frequencies, depend on the mesh. The four-phonon rates are sampled at random, so the lifetime and share of a mode that is scattered mostly that way can be far off.", "Tunnelling between branches is in the conductivity, and is left out of the shares of the heat and of the medians.", "An element's sites are numbered in the order in which the structure lists them.", "Wavevectors q are in the reciprocal axes of the conventional cell.", "The remaining notes are on the crystal's structure and ground state.", "The gap in r²SCAN is typically 20 to 30% too narrow, by our tests."], "caution": "Some of these results are doubtful; see the notes after them.", "values": {"conductivity_W_per_m_K": 0.68, "conductivity_by_axis_W_per_m_K": {"a": 0.52, "b": 0.76, "c": 0.77}, "isotopically_pure_conductivity_W_per_m_K": 0.68, "conductivity_in_100_nm_grains_W_per_m_K": 0.64, "conductivity_by_axis_within_one_100_nm_grain_W_per_m_K": {"a": 0.48, "b": 0.73, "c": 0.73}, "frequency_below_which_heat_is_carried_in_100_nm_grains_cm-1": {"50%": 32, "90%": 108}, "percent_of_heat_by_the_lowest_three_branches_in_100_nm_grains": 67, "lattice_thermal_diffusivity_mm2_per_s": 0.34, "isochoric_heat_capacity_MJ_per_m3_K": 2.02, "heat_carriers": {"median_free_path_nm": 8.2, "median_speed_km_per_s": 1.7, "median_lifetime_ps": 4.1, "percent_of_heat_capacity_that_carries_half_the_heat": 0.56}, "frequency_below_which_heat_is_carried_cm-1": {"50%": 32, "90%": 96}, "percent_of_heat_by_frequency_cm-1": {"0 to 20": 23, "20 to 40": 47, "40 to 60": 15, "60 to 80": 4, "80 to 100": 2, "100 to 120": 2, "120 to 140": 2, "140 to 160": 1, "160 to 180": 0, "over 180": 5}, "percent_of_heat_by_branch": {"1": 24, "2": 31, "3": 15, "4": 5, "5": 5, "6": 2, "7 to 126": 17}, "modes_that_carry_the_most_heat": [{"branch": 3, "at": "q = (1/3, 0, 0)", "equivalent_wavevectors": 2, "frequency_cm-1": 32, "speed_km_per_s": 3.0, "lifetime_ps": 8.3, "percent_of_heat": 6.5}, {"branch": 2, "at": "q = (0, 0, 1/3)", "equivalent_wavevectors": 2, "frequency_cm-1": 17, "speed_km_per_s": 2.1, "lifetime_ps": 16, "percent_of_heat": 5.4}, {"branch": 2, "at": "q = (1/3, 0, 0)", "equivalent_wavevectors": 2, "frequency_cm-1": 19, "speed_km_per_s": 1.8, "lifetime_ps": 12, "percent_of_heat": 3.6}, {"branch": 1, "at": "q = (0, 0, 1/3)", "equivalent_wavevectors": 2, "frequency_cm-1": 16, "speed_km_per_s": 2.1, "lifetime_ps": 11, "percent_of_heat": 3.5}, {"branch": 1, "at": "q = (0, 1/5, 1/3)", "equivalent_wavevectors": 4, "frequency_cm-1": 19, "speed_km_per_s": 2.0, "lifetime_ps": 7.0, "percent_of_heat": 3.4}, {"branch": 2, "at": "q = (0, 1/5, 0)", "equivalent_wavevectors": 2, "frequency_cm-1": 15, "speed_km_per_s": 2.0, "lifetime_ps": 14, "percent_of_heat": 3.3}, {"branch": 2, "at": "q = (0, 1/5, 1/3)", "equivalent_wavevectors": 4, "frequency_cm-1": 25, "speed_km_per_s": 2.1, "lifetime_ps": 6.1, "percent_of_heat": 3.2}, {"branch": 2, "at": "q = (1/3, 1/5, 0)", "equivalent_wavevectors": 4, "frequency_cm-1": 27, "speed_km_per_s": 2.0, "lifetime_ps": 5.9, "percent_of_heat": 3.1}], "heat_capacity_weighted_anharmonic_linewidth_percent_of_frequency": 7.6, "that_linewidth_without_four_phonon_scattering_percent": 4.5, "cubic_forces_at_classical_thermal_displacements_percent_of_harmonic": 17, "four_phonon_percent_of_heat_carrying_phonons_scattering": 25, "tunnelling_percent_of_conductivity": 51}, "structure": {"cell": {"a": 11.438, "b": 8.662, "c": 13.706, "beta": 93.16}, "sites": [["K", "8f", 0.2115, 0.01, 0.4812], ["Zn", "4e", 0, 0.005, 0.25], ["Zn", "8f", 0.0264, 0.3484, 0.3989], ["Se", "8f", 0.0204, 0.3025, 0.6308], ["Se", "8f", 0.1975, 0.216, 0.2208], ["O", "8f", 0.0645, 0.1452, 0.8549], ["O", "8f", 0.082, 0.4363, 0.9073], ["O", "8f", 0.0872, 0.2669, 0.5246], ["O", "8f", 0.1131, 0.2021, 0.3215], ["O", "8f", 0.1353, 0.3629, 0.1526], ["O", "8f", 0.1386, 0.0569, 0.166]], "relaxed_in": "r²SCAN", "starting_structure": "a calculated one from the Materials Project"}, "ground_state": {"method": "r²SCAN", "program": "dft", "energy_above_hull_meV_per_atom": 0, "magnetic_order": "none"}, "notes_on_the_results": {"notes": ["The conductivity would be 19% higher without four-phonon scattering, and unchanged in the relaxation-time approximation.", "Our own correction for the longest sound waves, which phono3py's mesh samples poorly, gives 11% of the conductivity.", "The grains' walls are taken to scatter every phonon. The conductivity in grains includes 0.35 W/(m K) of tunnelling, which was calculated again with the walls' scattering added to the modes' widths. The values by axis within one grain include tunnelling.", "Tunnelling isn't calculated again for the mean values without four-phonon scattering and with one isotope of each element, but is held at 0.35 W/(m K).", "By the fitted force constants, the lowest optical mode at Γ is 46 cm⁻¹, moving the atoms mostly along a, with 48% of its kinetic energy on Se (30% on Se2 and 18% on Se1), 30% on O and 21% on Zn (14% on Zn1); and the lowest mode of the waves that double the cell, at q = (0, 0, 1/2), is 24 cm⁻¹, with 41% of its kinetic energy on Se (21% on Se2 and 20% on Se1), 25% on Zn (15% on Zn2 and 10% on Zn1) and 25% on O. Under 40 cm⁻¹ the fit can be off by tens of cm⁻¹, and can hide a weak instability. A mode can be low because its atoms are heavy, so these shares needn't show which atom is held most loosely.", "At 300 K its phonons are strongly damped. Heat then also shifts their frequencies, which is left out, and can change the value by a third or more.", "A separate calculation of its harmonic spectrum, by frozen waves, found no imaginary mode at its own wavevectors."]}, "run_times": {"this_property": ["Drawing of randomly displaced supercells: 5 s on 4 vCPUs (Intel Xeon).", "r²SCAN single point, 74 runs: from 8 s (126 atoms, 2 k-points) to 68 s (210 atoms, 2 k-points) on 16 vCPUs, summing to 36 min.", "r²SCAN DFPT permittivity and Born charges with their ground state (42 atoms, 16 k-points, further k-points of its own for the field's response): 73 s on 16 vCPUs (Intel Xeon).", "phono3py and FourPhonon, phonon Boltzmann transport with three-phonon scattering and randomly sampled four-phonon processes, after a fit of force constants to given forces (42 atoms, 90 three-phonon q-points): 14 min on 16 vCPUs (AMD EPYC).", "Together these used 14 vCPU-hours."]}}